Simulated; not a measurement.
{"title": "On NiCl₂(10-14) with one added NiCl₂ unit, one Ni atom takes 2 py", "sort": "ligand addition", "process": "A model of a step in thermal atomic layer etching. Materials and reagents are varied systematically, so this pair needn't be a known or workable etch.", "surface": "NiCl₂(10-14) with one added NiCl₂ unit. The reacting atom is the added Ni. As prepared it has 4 Cl as neighbours, of which 1 Cl is terminal. But the starting surface here is a rebuilt form that a search found, 0.07 eV below the prepared one in r²SCAN+rVV10, in which the Ni atom has moved 2.9 Å and has 4 Cl as neighbours.", "notation": "Each energy is that of its equation's right side less the left, so it's negative where energy is released. What isn't in square brackets is a gas. py is pyridine.", "series": [{"series": "On chlorides, heavier halides and chlorinated surfaces, a metal atom takes 2 py", "what_changes": "the surface", "here": "NiCl₂(10-14) with one added NiCl₂ unit"}, {"series": "On NiCl₂(10-14) with one added NiCl₂ unit, one Ni atom takes 2 of a neutral base", "what_changes": "the ligand", "here": "py"}, {"series": "On NiCl₂(10-14) with one added NiCl₂ unit, one Ni atom takes one py after another", "what_changes": "their number", "here": 2}], "method": {"slab": "The slab was cut from the crystal, at r²SCAN+rVV10's lattice, as a stoichiometric and nonpolar one whose ending the learned potential PET-MAD chose. Both its sides were relaxed in r²SCAN+rVV10 before its lowest atoms were held. One formula unit was then put on top, in the lowest place that the potential found, as a model of a rough surface. Its ions start in high spin, all parallel. The searches for lower electronic states keep that order, and no Hubbard U is used. For this record DFT relaxed all but the 18 held atoms of the slab's 75 (Ni₂₅Cl₅₀), in a periodic cell of 12.48 by 12.48 Å at 112° (1.44 nm²) that is 30 Å high.", "dft": "Plane-wave PAW DFT in our DFT code, with a cutoff of 570 eV (around which the plane waves fade out), the Γ point alone, Gaussian smearing of 0.02 eV and a dipole correction. Each gas is one molecule in a box, at the same cutoff. Structures were converged on r²SCAN+rVV10's own forces, to 0.03 eV/Å unless a doubt says otherwise, by our optimiser, in which a learned potential only chooses the next point. Each energy is then a single point with a search for lower electronic states, magnetic ones included. The values in HSE06-D3(BJ), rev-vdW-DF2, RPBE and ωB97M-V are such single points on r²SCAN+rVV10's structures, and not those methods' own minima or saddles. RPBE has no dispersion term, so can put a state that dispersion binds, as it does a large adsorbed molecule, far too high.", "search": "Each changed surface was searched with the potential PET-MAD-S 1.6, learned from r²SCAN without spin, with D3(BJ) added, in 240 to 480 relaxations from random starts, short hot dynamics, ligands placed anew and hops of anions. That potential was shown Mg in place of Ni, and Zn for the reacting atom. The lowest forms were then annealed and ranked again by a second learned potential, for further starts. Only forms in which every ligand is whole and bonded to the reacting atom, and no other metal atom has moved by over 1.6 Å, were counted. Those counts include a deeper search, from new starts and with more moves of anions, for the surface with 2 py on its Ni atom and the surface without its Ni atom and 2 Cl. The vacancy was also searched without the limit on moves, which gained 0.1 eV at most. More starts were then made from these states' forms and their relatives' (with other ligands, or more or fewer, on this slab or a like one), and most were first relaxed and ranked with a second learned potential. Such a start led DFT to the given form of [the starting surface]. This record's counts and times leave out that ranking, and the starts that weren't kept. Molecules' shapes and spins were searched with the learned potential OrbMol-v2. DFT relaxed the lowest one or few of each, and its own lowest is given. A lower form may exist.", "crystal": "The bulk crystal is NiCl₂ in the space group R-3m, relaxed in r²SCAN+rVV10, with a 7×7×7 mesh of k-points. It starts as a ferromagnet, and its largest moment in μB ends at 1.7 in HSE06-D3(BJ), 1.5 in RPBE, 1.4 in rev-vdW-DF2, 1.6 in r²SCAN+rVV10 and 1.7 in ωB97M-V."}, "known_errors": ["This sort of step hasn't been checked against measurements on surfaces.", "A search with twice the effort and another seed led DFT to a form of one of the changed surfaces over 0.1 eV lower in 11 of 46 repeated cases (by up to 1.33 eV). Those repeats were made without any deeper search. On halides, slabs with 1.5 to 2.1 times the atoms changed 12 cases' energies by 0.076 eV on average (2.1% of their mean size), and by at most 0.22. VASP, on the same structures and where it found the same total moments, changed 26 cases' energies by 0.035 eV on average (1.3% of their mean size), and by at most 0.18. A finer k-mesh changed 24 cases' energies by 0.007 eV on average (0.2% of their mean size), and by at most 0.08.", "With two or more ligands on the atom, one search alone can miss a far lower form. ", "Molecules and crystals passed our check of the changes between like cases, against measured or tabulated enthalpies, which include the vibrations that these energies lack. r²SCAN+rVV10's mean errors, with their shares of the enthalpies' mean size, were 0.17 eV (5%) for 19 sublimations of halides, 0.10 eV (9%) for 13 gaseous dimers and adducts, 0.31 eV (33%) for 9 gas reactions that each exchange two to four F for Cl (half of it from InF₃ alone) and 0.33 eV (35%) for 4 reactions that form gaseous acetylacetonates. In the first two groups its values mostly lie above the enthalpies. On r²SCAN+rVV10's structures the four shares were 4, 8, 50 and 52% in HSE06-D3(BJ); 11, 10, 39 and 46% in rev-vdW-DF2; 43, 42, 41 and 53% in RPBE; 4, 5, 35 and 24% in ωB97M-V.", "Energies are electronic ones, extrapolated to no smearing, with no zero-point, thermal or entropy terms and no spin–orbit coupling. They hold for this slab and coverage, and the slab's size wasn't varied for this case.", "These are differences between minima. No barrier was calculated, nor any decomposition of the ligands, and each gas is the one written molecule, though some would condense or form larger ones."], "doubts": ["Some of these results are doubtful; see the notes after them."], "values": [{"quantity": "energy to take up the last ligand", "definition": "[the surface with 1 py on its Ni atom] + pyridine → [the surface with 2 py on its Ni atom]", "eV": {"r²SCAN+rVV10": -1.12, "HSE06-D3(BJ)": -1.07, "rev-vdW-DF2": -0.99, "RPBE": -0.17, "ωB97M-V": -1.18}, "agreement": "The 4 methods with dispersion agree on the sign, and span 0.19 eV, or 17% of r²SCAN+rVV10's value. RPBE, without dispersion, has the same sign as r²SCAN+rVV10."}, {"quantity": "energy for the atom to leave with its ligands", "definition": "[the surface with 2 py on its Ni atom] → [the surface without its Ni atom and 2 Cl] + NiCl₂(py)₂", "eV": {"r²SCAN+rVV10": 1.98, "HSE06-D3(BJ)": 1.94, "rev-vdW-DF2": 1.74, "RPBE": -0.15, "ωB97M-V": 2.09}, "agreement": "The 4 methods with dispersion agree on the sign, and span 0.35 eV, or 18% of r²SCAN+rVV10's value. RPBE, without dispersion, has the opposite sign to r²SCAN+rVV10."}, {"quantity": "energy for the atom to leave as its plain halide", "definition": "[the starting surface] → [the surface without its Ni atom and 2 Cl] + NiCl₂", "eV": {"r²SCAN+rVV10": 1.54, "HSE06-D3(BJ)": 1.44, "rev-vdW-DF2": 1.03, "ωB97M-V": 1.49}}, {"quantity": "energy of the whole removal from this site", "definition": "[the starting surface] + 2 pyridine → [the surface without its Ni atom and 2 Cl] + NiCl₂(py)₂", "eV": {"r²SCAN+rVV10": -1.18, "HSE06-D3(BJ)": -1.2, "rev-vdW-DF2": -1.17, "RPBE": -1.34, "ωB97M-V": -1.17}, "agreement": "The 4 methods with dispersion agree on the sign, and span 0.03 eV, or 3% of r²SCAN+rVV10's value. RPBE, without dispersion, has the same sign as r²SCAN+rVV10."}, {"quantity": "energy of the whole removal from the bulk crystal", "definition": "[one Ni atom's share of the bulk crystal] + 2 pyridine → NiCl₂(py)₂", "eV": {"r²SCAN+rVV10": -0.11, "HSE06-D3(BJ)": -0.08, "rev-vdW-DF2": -0.17, "RPBE": -0.58, "ωB97M-V": -0.04}, "agreement": "The 4 methods with dispersion agree on the sign, and span 0.13 eV, or 118% of r²SCAN+rVV10's value. RPBE, without dispersion, has the same sign as r²SCAN+rVV10."}], "notes": ["With 2 py, a form with a ligand on a neighbouring atom may lie lower.", "With 2 py, the Ni atom has moved 5.3 Å from its place in the rebuilt surface.", "For NiCl₂(py)₂, a form whose total moment is 2 μB smaller lies only 0.20 eV higher in r²SCAN+rVV10. The other methods didn't calculate it.", "In rev-vdW-DF2 a slab has next to no gap where r²SCAN+rVV10 gives it one, so those values are less sure.", "HSE06-D3(BJ)'s values are less sure, since the program warned of the surface with 1 py on its Ni atom (dispersion reference change).", "RPBE's values are less sure, since the program warned of the starting surface (lower energy magnetic state)."], "states": {"about": "All of these are r²SCAN+rVV10's, unless a key names another method. An atom's number is its place in the cell, and a bonded neighbour is any atom within about 1.3 times the sum of the covalent radii. Atoms' moments are Hirshfeld's. A slab's gap and edges are those of the whole thin slab at its k-points, surface states and underside included, so they aren't the material's own. Where a molecule has no bound empty level, its LUMO is a state of its box. The dipole is the whole cell's, and is positive where its positive end is on top. Numbers differ from state to state. Positions are those of the reacting atom, its ligands and their bonded neighbours, or of the atoms around a vacancy, with the vacuum along +z.", "each": [{"state": "the starting surface", "formula": "Ni₂₅Cl₅₀", "other_starts_relaxed_by_dft_lie_higher_by_eV": [0.07], "bonded_neighbours_Å": {"Ni73": "Cl74 2.17, Cl75 2.17, Cl66 2.31, Cl57 2.39"}, "bonds_that_tie_it_to_the_surface_Å": {"Ni73": [2.17, 2.17, 2.31, 2.39]}, "bader_charges_e": {"Ni73": 1.08}, "moments_muB": {"cell": 50.0, "Ni73": 1.66, "sizes on the other Ni": "1.59 to 1.62"}, "gap_eV": {"r²SCAN+rVV10": 1.29, "HSE06-D3(BJ)": 3.14}, "band_edges_from_the_vacuum_eV": {"r²SCAN+rVV10": {"highest_filled": -6.88, "lowest_empty": -5.59}, "HSE06-D3(BJ)": {"highest_filled": -7.68, "lowest_empty": -4.53}}, "dipole_e_Å": -0.1, "positions_Å": "Cl57 4.58 16.04 13.82; Cl66 2.78 13.38 14.08; Ni73 3.72 14.78 15.66; Cl74 5.49 13.60 16.13; Cl75 1.97 15.98 16.12"}, {"state": "the surface with 1 py on its Ni atom", "formula": "Ni₂₅C₅H₅NCl₅₀", "other_starts_relaxed_by_dft_lie_higher_by_eV": [0.0, 0.36, 0.41], "bonded_neighbours_Å": {"Ni73": "N76 1.96, Cl75 2.20, Cl74 2.24, Cl66 2.30"}, "bonds_that_tie_it_to_the_surface_Å": {"Ni73": [2.2, 2.24, 2.3]}, "ligands'_bonds_to_metal_atoms_Å": ["py: N76–Ni73 1.96"], "rise_from_its_starting_place_Å": 0.32, "bader_charges_e": {"Ni73": 1.11, "N76": -1.32, "sum over the ligands": 0.16}, "moments_muB": {"cell": 50.0, "Ni73": 1.64, "sizes on the other Ni": "1.59 to 1.62"}, "gap_eV": {"r²SCAN+rVV10": 1.55, "HSE06-D3(BJ)": 3.37}, "dipole_e_Å": 0.65}, {"state": "the surface with 2 py on its Ni atom", "formula": "Ni₂₅C₁₀H₁₀N₂Cl₅₀", "other_starts_relaxed_by_dft_lie_higher_by_eV": [0.0, 0.01, 0.37], "bonded_neighbours_Å": {"Ni73": "N76 2.03, N87 2.10, Cl75 2.32, Cl63 2.35, Cl57 2.40"}, "bonds_that_tie_it_to_the_surface_Å": {"Ni73": [2.32, 2.35, 2.4]}, "ligands'_bonds_to_metal_atoms_Å": ["py: N76–Ni73 2.03", "py: N87–Ni73 2.10"], "rise_from_its_starting_place_Å": 0.53, "bader_charges_e": {"Ni73": 1.15, "N76": -1.31, "N87": -1.3, "sum over the ligands": 0.23}, "moments_muB": {"cell": 50.0, "Ni73": 1.63, "sizes on the other Ni": "1.59 to 1.62"}, "gap_eV": {"r²SCAN+rVV10": 1.54, "HSE06-D3(BJ)": 3.43}, "band_edges_from_the_vacuum_eV": {"r²SCAN+rVV10": {"highest_filled": -5.35, "lowest_empty": -3.8}, "HSE06-D3(BJ)": {"highest_filled": -6.16, "lowest_empty": -2.73}}, "dipole_e_Å": 1.11, "positions_Å": "Cl57 8.91 19.59 16.11; Cl63 6.56 18.98 13.86; Ni73 6.55 19.19 16.19; Cl75 6.16 21.47 16.09; N76 7.11 17.37 16.92; C77 7.52 16.36 16.15; C78 8.16 15.25 16.68; C79 8.36 15.17 18.05; C80 7.91 16.22 18.85; C81 7.30 17.30 18.25; H82 7.34 16.46 15.09; H83 8.50 14.47 16.01; H84 8.87 14.32 18.48; H85 8.04 16.20 19.92; H86 6.95 18.14 18.83; N87 4.53 18.71 16.55; C88 4.14 17.43 16.54; C89 2.82 17.03 16.72; C90 1.85 18.01 16.91; C91 2.25 19.34 16.92; C92 3.58 19.65 16.73; H93 4.91 16.69 16.37; H94 2.57 15.98 16.70; H95 0.81 17.74 17.04; H96 1.53 20.14 17.03; H97 3.93 20.67 16.71"}, {"state": "pyridine", "formula": "C₅H₅N", "bader_charges_e": {"N1": -1.24}}, {"state": "the surface without its Ni atom and 2 Cl", "formula": "Ni₂₄Cl₄₈", "other_starts_relaxed_by_dft_lie_higher_by_eV": [0.0], "bonded_neighbours_Å": {"Cl57": "Ni16 2.41, Ni22 2.41, Ni23 2.41", "Cl65": "Ni22 2.30, Ni23 2.30", "Ni22": "Cl64 2.30, Cl65 2.30, Cl46 2.32, Cl55 2.41, Cl57 2.41", "Ni23": "Cl60 2.30, Cl65 2.30, Cl48 2.32, Cl72 2.41, Cl57 2.41", "Cl72": "Ni19 2.41, Ni23 2.41, Ni24 2.41", "Ni24": "Cl60 2.30, Cl61 2.30, Cl58 2.32, Cl72 2.41, Cl59 2.41", "Ni19": "Cl53 2.38, Cl50 2.39, Cl51 2.39, Cl58 2.39, Cl48 2.39, Cl72 2.41"}, "moments_muB": {"cell": 48.0, "sizes on the other Ni": "1.59 to 1.62"}, "gap_eV": {"r²SCAN+rVV10": 1.77, "HSE06-D3(BJ)": 3.66}, "dipole_e_Å": -0.01, "positions_Å": "Ni19 12.09 2.51 11.15; Ni22 6.80 3.92 13.48; Ni23 9.66 1.99 13.48; Ni24 12.52 0.06 13.48; Cl57 9.17 4.35 13.55; Cl65 7.41 1.73 13.86; Cl72 12.03 2.42 13.55"}, {"state": "NiCl₂(py)₂", "formula": "NiC₁₀H₁₀N₂Cl₂", "other_starts_relaxed_by_dft_lie_higher_by_eV": [0.2], "bonded_neighbours_Å": {"Ni1": "N15 2.00, N4 2.00, Cl2 2.20, Cl3 2.20"}, "bader_charges_e": {"Ni1": 1.14, "Cl2": -0.69, "Cl3": -0.69, "N4": -1.3, "N15": -1.3}, "moments_muB": {"molecule": 2.0, "Ni1": 1.66}, "homo_lumo_gap_eV": {"r²SCAN+rVV10": 2.26, "HSE06-D3(BJ)": 4.11}, "positions_Å": "Ni1 10.87 7.80 8.20; Cl2 12.45 8.55 6.87; Cl3 9.52 6.07 8.43; N4 9.61 9.35 8.35; C5 9.89 10.53 7.77; C6 9.04 11.62 7.88; C7 7.88 11.49 8.63; C8 7.60 10.28 9.23; C9 8.49 9.23 9.07; H10 10.81 10.56 7.20; H11 9.30 12.55 7.39; H12 7.20 12.33 8.74; H13 6.70 10.13 9.82; H14 8.31 8.25 9.49; N15 11.70 7.97 10.01; C16 11.34 7.17 11.03; C17 11.89 7.30 12.29; C18 12.84 8.28 12.52; C19 13.21 9.11 11.47; C20 12.63 8.92 10.23; H21 10.60 6.42 10.79; H22 11.57 6.63 13.08; H23 13.29 8.41 13.50; H24 13.96 9.89 11.59; H25 12.89 9.51 9.36"}, {"state": "NiCl₂", "formula": "NiCl₂", "bonded_neighbours_Å": {"Ni1": "Cl3 2.04, Cl2 2.04"}, "bader_charges_e": {"Ni1": 0.99, "Cl3": -0.49}, "moments_muB": {"molecule": 2.0, "Ni1": 1.55, "Cl2": 0.22, "Cl3": 0.22}}]}, "notes_on_the_results": {"doubts": ["The relaxation of NiCl₂(py)₂ ran out of steps, with a largest force of 0.04 eV/Å."]}, "run_times": ["r²SCAN+rVV10 relaxation in our DFT code, with the learned potential PET-MAD choosing the steps, 13 runs (72 to 97 atoms): 136 to 589 s each on 16 vCPUs (AMD EPYC, Intel Xeon, Intel Xeon 6975P-C).", "r²SCAN+rVV10 single point in our DFT code, with a search for lower electronic states, 13 runs (72 to 97 atoms): 109 to 458 s each on 16 vCPUs (AMD EPYC, AMD EPYC 9755, Intel Xeon).", "search for low forms with the learned potential PET-MAD and D3(BJ), 7 runs (72 to 97 atoms): 688 to 1,599 s each on 16 vCPUs (AMD EPYC, Intel Xeon).", "search for low forms with the learned potential PET-MAD and D3(BJ) (75 atoms): 799 s on 32 vCPUs (AMD EPYC).", "rev-vdW-DF2 single point in our DFT code, with a search for lower electronic states, 4 runs (72 to 97 atoms): 93 to 314 s each on 16 vCPUs (AMD EPYC, AMD EPYC 9755, Intel Xeon).", "RPBE single point in our DFT code, with a search for lower electronic states, 4 runs (72 to 97 atoms): 63 to 1,134 s each on 16 vCPUs (AMD EPYC, AMD EPYC 9755, Intel Xeon).", "HSE06-D3(BJ) single point in our DFT code, with a search for lower electronic states (75 atoms): 23 s on one H100.", "ωB97M-V single point in our DFT code, with a search for lower electronic states (75 atoms): 65 s on one H100.", "anneals by molecular dynamics, and relaxations with a learned potential, and not DFT, 4 runs (72 to 97 atoms): 39 to 115 s each on one shared H100.", "HSE06-D3(BJ) single point in our DFT code, with a search for lower electronic states, 2 runs (72 to 86 atoms): 20 to 29 s each on one H200.", "ωB97M-V single point in our DFT code, with a search for lower electronic states, 2 runs (72 to 86 atoms): 67 to 96 s each on one H200.", "HSE06-D3(BJ) single point in our DFT code, with a search for lower electronic states (97 atoms): 523 s on 16 vCPUs (AMD EPYC).", "ωB97M-V single point in our DFT code, with a search for lower electronic states (97 atoms): 6,888 s on 16 vCPUs (Intel Xeon).", "search for a molecule's low forms with the learned potential OrbMol-v2, 3 runs (3 to 25 atoms): 17 to 1,007 s each on 8 vCPUs (AMD EPYC, Intel Xeon).", "r²SCAN+rVV10 relaxation of a molecule in our DFT code, with the learned potential OrbMol-v2 choosing the steps, 4 runs (3 to 25 atoms): 90 to 1,419 s each on 16 vCPUs (AMD EPYC).", "r²SCAN+rVV10 single point of a molecule in our DFT code, with a search for lower electronic states, 2 runs (3 to 11 atoms): 74 to 88 s each on 8 vCPUs (AMD EPYC).", "rev-vdW-DF2 single point of a molecule in our DFT code, with a search for lower electronic states, 2 runs (3 to 11 atoms): 30 to 54 s each on 8 vCPUs (AMD EPYC).", "RPBE single point of a molecule in our DFT code, with a search for lower electronic states, 2 runs (3 to 11 atoms): 16 to 25 s each on 8 vCPUs (AMD EPYC).", "HSE06-D3(BJ) single point of a molecule in our DFT code, with a search for lower electronic states (11 atoms): 37 s on 8 vCPUs (AMD EPYC).", "ωB97M-V single point of a molecule in our DFT code, with a search for lower electronic states (11 atoms): 92 s on 8 vCPUs (AMD EPYC).", "r²SCAN+rVV10 single point of a molecule in our DFT code, with a search for lower electronic states, 2 runs (25 atoms): 103 to 122 s each on 16 vCPUs (AMD EPYC).", "rev-vdW-DF2 single point of a molecule in our DFT code, with a search for lower electronic states (25 atoms): 73 s on 16 vCPUs (AMD EPYC).", "RPBE single point of a molecule in our DFT code, with a search for lower electronic states (25 atoms): 47 s on 16 vCPUs (AMD EPYC).", "HSE06-D3(BJ) single point of a molecule in our DFT code, with a search for lower electronic states (25 atoms): 21 s on one H100.", "ωB97M-V single point of a molecule in our DFT code, with a search for lower electronic states (25 atoms): 56 s on one H100.", "HSE06-D3(BJ) single point of a molecule in our DFT code, with a search for lower electronic states (3 atoms): 13 s on one H200.", "ωB97M-V single point of a molecule in our DFT code, with a search for lower electronic states (3 atoms): 22 s on one H200.", "r²SCAN+rVV10 single point of the bulk crystal in our DFT code, with a search for lower electronic states (3 atoms): 4 s on 16 vCPUs (AMD EPYC).", "rev-vdW-DF2 single point of the bulk crystal in our DFT code, with a search for lower electronic states (3 atoms): 5 s on 16 vCPUs (AMD EPYC).", "RPBE single point of the bulk crystal in our DFT code, with a search for lower electronic states (3 atoms): 4 s on 16 vCPUs (AMD EPYC).", "HSE06-D3(BJ) single point of the bulk crystal in our DFT code, with a search for lower electronic states (3 atoms): 46 s on 16 vCPUs (AMD EPYC).", "ωB97M-V single point of the bulk crystal in our DFT code, with a search for lower electronic states (3 atoms): 14 s on one H200."]}